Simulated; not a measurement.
{"formula": "ZrWMo", "space_group": "Imma", "property": "relaxed structure and formation energy", "method": {"name": "r²SCAN", "program": "dft", "known_error": "On alloys and other crystals with few anions or none in our tests, it missed measured formation enthalpies by 0.05 eV per atom and volumes by 1.5% on average. Its competing phases and elements may have used any of our builds. Put on one zero, their energies agreed within 0.13 meV per atom in nine of ten, but about one magnetic run in fifty ended in another state."}, "notes": ["A learned potential took the relaxation's first steps, and DFT finished it. No distortion of lower symmetry was looked for, except any that an order of spins or orbitals brings, so the crystal may be unstable against one.", "The values with spin–orbit coupling rest on a further run, with no atom moved. All the others leave it out.", "The hull is built from a list of measured and predicted phases of these elements, in the same method. Most of those were relaxed by a learned potential and then loosely by DFT, which in a few left the potential's cell as it was.", "In our tests the cohesive energies of 22 transition metals missed by 0.4 eV per atom on average, and a compound carries its elements' errors in proportion.", "The states at the Fermi level are averaged over about 0.1 eV.", "The formation energy is relative to ω-Zr (lower in r²SCAN than its usual form), bcc W and bcc Mo.", "Our list of phases has no other structure of this formula, so none was compared.", "The relaxed crystal is itself among the listed phases, one from the Materials Project."], "values": {"formation_energy_eV_per_atom": -0.128, "energy_above_hull_meV_per_atom": 4, "cohesive_energy_eV_per_atom": 6.56, "band_gap_eV": 0.0, "states_at_fermi_level_per_eV_per_atom": 0.46, "unenhanced_sommerfeld_coefficient_mJ_per_K2_per_mol_of_atoms": 1.08, "density_g_per_cm3": 11.17, "volume_Å3_per_atom": 18.38, "magnetic_order": "none", "formation_energy_with_spin_orbit_eV_per_atom": -0.12, "band_gap_with_spin_orbit_eV": 0.0, "states_at_fermi_level_with_spin_orbit_per_eV_per_atom": 0.47, "dimensions_of_bonding": 3, "is_polar": false, "nearest_neighbours_Å": {"Mo–Mo": 2.68, "W–Mo": 2.69, "Zr–W": 3.15}, "neighbours": {"Zr": "6 W (4 at 3.15 and 2 at 3.16 Å), 6 Mo (2 at 3.15 and 4 at 3.16 Å) and 4 Zr (2 at 3.29 and 2 at 3.31 Å)", "W": "4 Mo at 2.69 Å, 2 W at 2.70 Å and 6 Zr (4 at 3.15 and 2 at 3.16 Å) [icosahedron]", "Mo": "2 Mo at 2.68 Å, 4 W at 2.69 Å and 6 Zr (2 at 3.15 and 4 at 3.16 Å) [icosahedron]"}, "lowest_mixture_of_other_formulas": [{"formula": "ZrMo2", "space_group": "Fd-3m", "share_of_atoms": 0.5, "formation_energy_eV_per_atom": -0.13, "structure_is_from": "the Materials Project"}, {"formula": "ZrW2", "space_group": "Fd-3m", "share_of_atoms": 0.5, "formation_energy_eV_per_atom": -0.135, "structure_is_from": "the Materials Project"}], "energy_above_that_mixture_meV_per_atom": 4}, "structure": {"cell": {"a": 5.362, "b": 5.405, "c": 7.611}, "sites": [["Zr", "4e", 0, 0.25, 0.625], ["W", "4a", 0, 0, 0], ["Mo", "4c", 0.25, 0.25, 0.25]], "relaxed_in": "r²SCAN", "before_relaxation": {"source": "a calculated one from the Materials Project", "space_group": "Imma", "cell": {"a": 5.366, "b": 5.406, "c": 7.619}, "sites": [["Zr", "4e", 0, 0.25, 0.625], ["W", "4a", 0, 0, 0], ["Mo", "4c", 0.25, 0.25, 0.25]]}}, "notes_on_the_results": {"notes": ["No lower state came from starting with parallel spins."]}, "run_times": {"relaxation_and_ground_state": ["The learned potential PET-MAD, first guess at the structure, which DFT may not use (6 atoms): 16 s on 4 vCPUs (Intel Xeon).", "r²SCAN single point, 5 runs (6 atoms): from 5 s (72 k-points, spin-polarised) to 8 s (300 k-points, spin-polarised, light settings) on 4 vCPUs, summing to 29 s.", "r²SCAN relaxation, 2 runs (6 atoms): 8 s (7×7×7 k-mesh, 3 steps) and 27 s (9×9×9 k-mesh, 4 steps) on 4 vCPUs (Intel Xeon).", "r²SCAN single point with band energies (6 atoms, 384 k-points, bands at 280 k-points): 26 s on 4 vCPUs (Intel Xeon Platinum 8488C).", "r²SCAN single point with density of states (6 atoms, 6×6×6 k-mesh, 12×12×12 k-mesh for the density of states): 8 s on 4 vCPUs (Intel Xeon 6975P-C).", "r²SCAN+SOC single point with density of states (6 atoms, 6×6×6 k-mesh, 12×12×12 k-mesh for the density of states): 80 s on 4 vCPUs (Intel Xeon Platinum 8488C).", "Together these used 13 vCPU-minutes."]}}